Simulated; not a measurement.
{"formula": "PbSe", "space_group": "Fm-3m", "property": "core-level shift in X-ray photoemission", "of": {"line": "Se 3d", "reference": "2H-NbSe₂, in space group 194"}, "method": {"name": "r²SCAN without spin–orbit coupling, with a core electron taken out of one atom in a supercell of 32 atoms, and the valence electrons relaxed (ΔSCF). Our own script subtracts the reference crystal's result", "program": "VASP 6.6.1, with our DFT code and pydefect 0.10.1 for a charged supercell's images", "known_error": "In our tests on 31 lines of mostly covalent crystals with a gap and no oxygen or halogen, it missed the measured shifts by 0.3 eV on average, usually too high, and by about 0.9 in diamond, AlN and ZnS, while in ionic oxides most shifts were about 1 eV too high."}, "notes": ["The hole leaves the supercell charged. The screening part includes a correction of +0.12 eV for its periodic images, with the electrons' permittivity of 17.6 that our DFT code gives in r²SCAN.", "Counted from the valence band's top, as the known error's measurements of such crystals are too, a shift tells as much of that top as of the atom's charge. Counted from the Fermi level, as most spectra are, the line would lie higher by up to that top's real distance from the conduction band. The top is r²SCAN's, whose error differs between kinds of state, so a small shift between two crystals with unlike tops may be the functional's.", "A positive shift is a higher binding energy than the reference's. The initial-state part is from the level's depth in the ground state, and the screening part is positive where the hole is screened less well than in the reference. Satellites, vibrations and surfaces are left out.", "The level's depth is from the crystal's own cell, and the screening part from two runs of the supercell with the same settings, with the hole and without. There the hole's atom is a species of its own, and the others may have softer PAW files.", "The reference was calculated at its measured structure.", "The remaining notes are on the crystal's structure and ground state.", "Without spin–orbit coupling, the gap in r²SCAN+rVV10 of a compound of Pb, Bi or Po can be far wider than the real one, as it is in PbTe and Bi₂Te₃.", "With spin–orbit coupling a gap in r²SCAN+rVV10 is usually too narrow, so it needn't be nearer the real one than the gap without."], "structure": {"cell": {"a": 6.14}, "sites": [["Pb", "4a", 0, 0, 0], ["Se", "4b", 0.5, 0.5, 0.5]], "relaxed_in": "r²SCAN+rVV10", "starting_structure": "a measured one from the Crystallography Open Database"}, "values": {"binding_energy_from_the_valence_band_top_eV": 53.25, "binding_energy_shift_eV": 0.15, "initial_state_part_eV": 0.01, "screening_part_eV": 0.15, "counted_from": "the valence band's top", "reference_counted_from": "the Fermi level"}, "ground_state": {"method": "r²SCAN+rVV10", "program": "our DFT code", "energy_above_hull_meV_per_atom": 0, "magnetic_order": "none"}, "notes_on_the_results": {"notes": ["The remaining notes are on the crystal's structure and ground state.", "An estimate puts this formula's other structure higher. It rests on a stored DFT result in our DFT code's r²SCAN+rVV10."]}, "run_times": {"this_property": ["Our DFT code, r²SCAN DFPT permittivity and Born charges with their ground state (2 atoms, 8×8×8 k-mesh, 8×8×8 k-mesh for the density and further k-points of its own for the field's response): 22 s on 4 vCPUs (AMD EPYC).", "pydefect, image-charge correction: 1 s on 4 vCPUs (AMD EPYC).", "Its runs, timed or not, include those on its reference."]}}